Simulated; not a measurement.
{"formula": "LaIr2Ga5", "space_group": "Immm", "property": "optical response and colour of a metal", "method": {"name": "r²SCAN", "program": "dft", "known_error": "In our tests on 21 metals, its reflectance near 633 nm missed the measured one by 4 percentage points in the median, but by 19 to 28 in copper, TiN and AuAl₂, and in an earlier test by 38 in VN."}, "notes": ["The spectrum is that of independent particles, without local fields or spin–orbit coupling. The free electrons' damping isn't calculated, but taken as 0.1 eV. The transitions between bands are smeared by 0.1 eV, and their lifetimes, which would smooth peaks and dips, are left out.", "A reflectance is a flat surface's at normal incidence, and the colour is that of its mirror reflection in daylight. They and ε are means over polarisations. The film is free-standing and has that mean ε, and the sunlight is AM1.5G. The sphere is far smaller than the wavelength, and a value for a range is a mean over photon energy.", "r²SCAN misplaces the f levels of La, so the transitions from or to them are unreliable.", "The lowest plasmon is taken as the first energy at which ε₁ rises through zero with an ε₂ under 2, or under 5 if that zero is sharp. The strongest peak of energy loss can lie far higher. Over 8 eV ε₁ often grazes zero, so the plasmon can be many eV wide, and another zero could have counted. Its energy hasn't been tested against measurement."], "structure": {"cell": {"a": 4.1, "b": 7.146, "c": 10.095}, "sites": [["La", "2a", 0, 0, 0], ["Ir", "4j", 0.5, 0, 0.2653], ["Ga", "2d", 0.5, 0, 0.5], ["Ga", "8l", 0, 0.194, 0.3478]], "relaxed_in": "r²SCAN", "starting_structure": "a calculated one from the Alexandria database"}, "values": {"unscreened_plasma_energy_of_free_electrons_eV": 4.72, "least_unscreened_plasma_energy_over_polarisations_eV": 4.03, "polarisation_of_plasmon_and_onset": "along a", "lowest_plasmon_eV": 14.36, "interband_onset_eV": null, "reflectance_percent": {"450 nm": 48, "550 nm": 51, "633 nm": 55, "650 nm": 55}, "permittivity_at_633_nm": {"ε1": -1.3, "ε2": 19}, "interband_ε2": {"0.5 eV": 41, "0.75 eV": 35, "1 eV": 35, "1.25 eV": 24, "1.5 eV": 21, "2 eV": 18, "3 eV": 12, "5 eV": 8.5}, "plasmonic_quality_−ε1/ε2_at_633_nm": 0.07, "colour_CIELAB": {"L*": 77, "a*": 1, "b*": 4, "C*": 4}, "sunlight_absorbed_by_an_opaque_piece_percent": 42, "daylight_through_a_10_nm_film_percent": 27, "width_of_hyperbolic_range_eV": 0.0, "absorption_of_a_small_sphere_in_water_um2_per_um3": {"400 to 700 nm": 17, "700 to 1350 nm": 6.0}, "mean_interband_ε2_from_800_to_2500_nm": 31}, "ground_state": {"method": "r²SCAN", "program": "dft", "energy_above_hull_meV_per_atom": 54, "magnetic_order": "none"}, "notes_on_the_results": {"notes": ["The free electrons' plasma energy is 4.72 eV (5.3 along a, 4.0 along b and 4.8 along c). The plasmon is given for light polarised along a, where the crystal conducts best. That polarisation's ε₁ first rises through zero at 3.38 eV, but with an ε₂ of 9.8 that is too damped to count as a plasmon. The lowest zero that is sharp, or has little loss, is the plasmon at 14.36 eV.", "For light polarised along a, the ε₂ of the transitions between bands is already over 1 at 0.3 eV, the lowest energy that is looked at, so no onset is given. A clear window, in which it stays under 1 just above the plasmon, is looked for only where the plasmon lies under 5 eV.", "At 633 nm, by axis, ε is −2.3 + 18i along a, −5.0 + 20i along b and 3.3 + 19i along c. Depending on the polarisation, it reflects 54% along a, 59% along b and 51% along c, a contrast of 8 points.", "The absorption of a small sphere of it in water has no strong, clear peak between 0.5 and 5 eV, but rises to 58 μm² per μm³ by 5 eV. The sphere's plasmon needs ε₁ near −3.5 and a small ε₂.", "From 3.24 eV to 6.07 eV, ε₁ is negative for one polarisation and positive for another, and that is the widest of several such stretches. But to count as hyperbolic it has to be larger in size than ε₂ in both, and no such range is 0.05 eV wide. Within that stretch it comes nearest at 4.50 eV, where ε is 0.14 + 9.3i along a, −2.2 + 11i along b and 2.5 + 12i along c."]}, "run_times": {"this_property": ["r²SCAN single point with independent-particle optics (8 atoms, 432 k-points, 216-point k-mesh for the optics, 123 bands, k·p interpolation between the k-points): 76 s on 4 vCPUs (AMD EPYC)."]}}